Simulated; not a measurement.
{"series": "a molecule that takes the H off one passivated site (at H166, a dangling bond on Si, backed by three N) in a stack of Si₃N₄ on the polar faces of Al₀.₂₅Ga₀.₇₅N, by the molecule", "what_changes": "the molecule", "about": "These values are gathered from the members' own records, and the series may have further members that aren't given here. A pair of members is compared in the methods that have both. The methods disagree on it if two put it in opposite orders, each by more than any stated margin, and it's otherwise too close to tell if one is within that margin. Signs are counted likewise. A percentage is null where the mean size is within the margin. Agreement between methods doesn't show that they're right.", "quantities": [{"quantity": "the barrier from the start, in eV", "methods_and_checks": [{"for": ["HF"], "about": "Plane-wave PAW DFT, with waves that fade out about a cutoff of 510 eV and end at 561, the one k-point (¼, ¼, ¼) and 0.01 eV of Gaussian smearing. A learned potential proposed each route, and r²SCAN and HSE06 each relaxed its ends and its elastic band, unless a member's note says otherwise. The other hybrids are single points on HSE06's path, and the other functionals on r²SCAN's. Each member has its own lowest route, so the partner atoms can differ, as well as what the series changes. A route has a start and an end. Each is this route's own local minimum, with the reactants or the products side by side, and their lowest form can lie well under it. A site alone was relaxed once from the clean stack's structure, with no search for lower forms. Against 10 measured activation energies of H₂'s reaction with dangling bonds and of the H's loss, with zero-point terms, HSE06 was 0.35 eV off on average (16% of their size). That missed our marks, but beat predicting no change between like cases. The others' mean misses were: HISS 0.36 eV (17%), r²SCAN 0.39 eV (18%). At the Si and Ge of a channel, its barriers counted from H₂ in the gas were on average 0.33 eV too low (21%), and its energies to free an H atom 0.48 eV too high (18%). Some of the measured barriers count from H₂ dissolved in the oxide, which could move that first error by 0.1 eV (6%) either way. Those are all in Si, SiGe, SiC or SiO₂, and no other material's, passivant's or step's energy was checked."}, {"for": ["H₂"], "about": "Plane-wave PAW DFT, with waves that fade out about a cutoff of 510 eV and end at 561, the one k-point (¼, ¼, ¼) and 0.01 eV of Gaussian smearing. A learned potential proposed each route, and r²SCAN and HSE06 each relaxed its ends and its elastic band, unless a member's note says otherwise. The other hybrids are single points on HSE06's path, and the other functionals on r²SCAN's. Each member has its own lowest route, so the partner atoms can differ, as well as what the series changes. A route has a start and an end. Each is this route's own local minimum, with the reactants or the products side by side, and their lowest form can lie well under it. Against 10 measured activation energies of H₂'s reaction with dangling bonds and of the H's loss, with zero-point terms, HSE06 was 0.35 eV off on average (16% of their size). That missed our marks, but beat predicting no change between like cases. The others' mean misses were: HISS 0.36 eV (17%), r²SCAN 0.39 eV (18%). At the Si and Ge of a channel, its barriers counted from H₂ in the gas were on average 0.33 eV too low (21%), and its energies to free an H atom 0.48 eV too high (18%). Some of the measured barriers count from H₂ dissolved in the oxide, which could move that first error by 0.1 eV (6%) either way. Those are all in Si, SiGe, SiC or SiO₂, and no other material's, passivant's or step's energy was checked."}], "members": [{"member": "HF", "HSE06": 1.74, "HISS": 1.88, "r²SCAN": 1.68, "r²SCAN+rVV10": 1.68, "RPBE": 1.57}, {"member": "H₂", "note": "In r²SCAN another route's end, with the products placed otherwise, lies 1.72 eV under this one's, so the barrier from there is that much higher.", "HSE06": 2.3, "HISS": 2.53, "r²SCAN": 2.28, "r²SCAN+rVV10": 2.28, "RPBE": 2.14}], "agreement": {"margin": 0.05, "all methods": {"on_each_member's_sign": {"agree": 2, "disagree": 0}, "on_each_pair's_order": {"agree": 1, "disagree": 0}}, "HISS against HSE06": {"on_each_member's_sign": {"agree": 2, "disagree": 0}, "on_each_pair's_order": {"agree": 1, "disagree": 0}, "mean_difference": 0.185, "mean_absolute_difference_as_percent_of_the_mean_size": 9.2, "mean_absolute_difference_in_changes_between_members_as_percent_of_their_mean_size": 16.1}, "r²SCAN against HSE06": {"on_each_member's_sign": {"agree": 2, "disagree": 0}, "on_each_pair's_order": {"agree": 1, "disagree": 0}, "mean_difference": -0.04, "mean_absolute_difference_as_percent_of_the_mean_size": 2.0, "mean_absolute_difference_in_changes_between_members_as_percent_of_their_mean_size": 7.1}, "r²SCAN+rVV10 against HSE06": {"on_each_member's_sign": {"agree": 2, "disagree": 0}, "on_each_pair's_order": {"agree": 1, "disagree": 0}, "mean_difference": -0.04, "mean_absolute_difference_as_percent_of_the_mean_size": 2.0, "mean_absolute_difference_in_changes_between_members_as_percent_of_their_mean_size": 7.1}, "RPBE against HSE06": {"on_each_member's_sign": {"agree": 2, "disagree": 0}, "on_each_pair's_order": {"agree": 1, "disagree": 0}, "mean_difference": -0.165, "mean_absolute_difference_as_percent_of_the_mean_size": 8.2, "mean_absolute_difference_in_changes_between_members_as_percent_of_their_mean_size": 1.8}}}, {"quantity": "the reverse barrier, in eV", "methods_and_checks": [{"for": ["HF"], "about": "Plane-wave PAW DFT, with waves that fade out about a cutoff of 510 eV and end at 561, the one k-point (¼, ¼, ¼) and 0.01 eV of Gaussian smearing. A learned potential proposed each route, and r²SCAN and HSE06 each relaxed its ends and its elastic band, unless a member's note says otherwise. The other hybrids are single points on HSE06's path, and the other functionals on r²SCAN's. Each member has its own lowest route, so the partner atoms can differ, as well as what the series changes. A route has a start and an end. Each is this route's own local minimum, with the reactants or the products side by side, and their lowest form can lie well under it. A site alone was relaxed once from the clean stack's structure, with no search for lower forms. Against 10 measured activation energies of H₂'s reaction with dangling bonds and of the H's loss, with zero-point terms, HSE06 was 0.35 eV off on average (16% of their size). That missed our marks, but beat predicting no change between like cases. The others' mean misses were: HISS 0.36 eV (17%), r²SCAN 0.39 eV (18%). At the Si and Ge of a channel, its barriers counted from H₂ in the gas were on average 0.33 eV too low (21%), and its energies to free an H atom 0.48 eV too high (18%). Some of the measured barriers count from H₂ dissolved in the oxide, which could move that first error by 0.1 eV (6%) either way. Those are all in Si, SiGe, SiC or SiO₂, and no other material's, passivant's or step's energy was checked."}, {"for": ["H₂"], "about": "Plane-wave PAW DFT, with waves that fade out about a cutoff of 510 eV and end at 561, the one k-point (¼, ¼, ¼) and 0.01 eV of Gaussian smearing. A learned potential proposed each route, and r²SCAN and HSE06 each relaxed its ends and its elastic band, unless a member's note says otherwise. The other hybrids are single points on HSE06's path, and the other functionals on r²SCAN's. Each member has its own lowest route, so the partner atoms can differ, as well as what the series changes. A route has a start and an end. Each is this route's own local minimum, with the reactants or the products side by side, and their lowest form can lie well under it. Against 10 measured activation energies of H₂'s reaction with dangling bonds and of the H's loss, with zero-point terms, HSE06 was 0.35 eV off on average (16% of their size). That missed our marks, but beat predicting no change between like cases. The others' mean misses were: HISS 0.36 eV (17%), r²SCAN 0.39 eV (18%). At the Si and Ge of a channel, its barriers counted from H₂ in the gas were on average 0.33 eV too low (21%), and its energies to free an H atom 0.48 eV too high (18%). Some of the measured barriers count from H₂ dissolved in the oxide, which could move that first error by 0.1 eV (6%) either way. Those are all in Si, SiGe, SiC or SiO₂, and no other material's, passivant's or step's energy was checked."}], "members": [{"member": "HF", "HSE06": 0.76, "HISS": 0.86, "r²SCAN": 0.71, "r²SCAN+rVV10": 0.69, "RPBE": 0.59}, {"member": "H₂", "note": "In r²SCAN another route's end, with the products placed otherwise, lies 1.72 eV under this one's, so the barrier from there is that much higher.", "HSE06": 0.64, "HISS": 0.77, "r²SCAN": 0.56, "r²SCAN+rVV10": 0.55, "RPBE": 0.5}], "agreement": {"margin": 0.05, "all methods": {"on_each_member's_sign": {"agree": 2, "disagree": 0}, "on_each_pair's_order": {"agree": 1, "disagree": 0}}, "HISS against HSE06": {"on_each_member's_sign": {"agree": 2, "disagree": 0}, "on_each_pair's_order": {"agree": 1, "disagree": 0}, "mean_difference": 0.115, "mean_absolute_difference_as_percent_of_the_mean_size": 16.4, "mean_absolute_difference_in_changes_between_members_as_percent_of_their_mean_size": 25.0}, "r²SCAN against HSE06": {"on_each_member's_sign": {"agree": 2, "disagree": 0}, "on_each_pair's_order": {"agree": 1, "disagree": 0}, "mean_difference": -0.065, "mean_absolute_difference_as_percent_of_the_mean_size": 9.3, "mean_absolute_difference_in_changes_between_members_as_percent_of_their_mean_size": 25.0}, "r²SCAN+rVV10 against HSE06": {"on_each_member's_sign": {"agree": 2, "disagree": 0}, "on_each_pair's_order": {"agree": 1, "disagree": 0}, "mean_difference": -0.08, "mean_absolute_difference_as_percent_of_the_mean_size": 11.4, "mean_absolute_difference_in_changes_between_members_as_percent_of_their_mean_size": 16.7}, "RPBE against HSE06": {"on_each_member's_sign": {"agree": 2, "disagree": 0}, "on_each_pair's_order": {"agree": 1, "disagree": 0}, "mean_difference": -0.155, "mean_absolute_difference_as_percent_of_the_mean_size": 22.1, "mean_absolute_difference_in_changes_between_members_as_percent_of_their_mean_size": 25.0}}}, {"quantity": "the reaction energy, in eV", "methods_and_checks": [{"for": ["HF"], "about": "Plane-wave PAW DFT, with waves that fade out about a cutoff of 510 eV and end at 561, the one k-point (¼, ¼, ¼) and 0.01 eV of Gaussian smearing. A learned potential proposed each route, and r²SCAN and HSE06 each relaxed its ends and its elastic band, unless a member's note says otherwise. The other hybrids are single points on HSE06's path, and the other functionals on r²SCAN's. Each member has its own lowest route, so the partner atoms can differ, as well as what the series changes. A route has a start and an end. Each is this route's own local minimum, with the reactants or the products side by side, and their lowest form can lie well under it. A site alone was relaxed once from the clean stack's structure, with no search for lower forms. Against 10 measured activation energies of H₂'s reaction with dangling bonds and of the H's loss, with zero-point terms, HSE06 was 0.35 eV off on average (16% of their size). That missed our marks, but beat predicting no change between like cases. The others' mean misses were: HISS 0.36 eV (17%), r²SCAN 0.39 eV (18%). At the Si and Ge of a channel, its barriers counted from H₂ in the gas were on average 0.33 eV too low (21%), and its energies to free an H atom 0.48 eV too high (18%). Some of the measured barriers count from H₂ dissolved in the oxide, which could move that first error by 0.1 eV (6%) either way. Those are all in Si, SiGe, SiC or SiO₂, and no other material's, passivant's or step's energy was checked."}, {"for": ["H₂"], "about": "Plane-wave PAW DFT, with waves that fade out about a cutoff of 510 eV and end at 561, the one k-point (¼, ¼, ¼) and 0.01 eV of Gaussian smearing. A learned potential proposed each route, and r²SCAN and HSE06 each relaxed its ends and its elastic band, unless a member's note says otherwise. The other hybrids are single points on HSE06's path, and the other functionals on r²SCAN's. Each member has its own lowest route, so the partner atoms can differ, as well as what the series changes. A route has a start and an end. Each is this route's own local minimum, with the reactants or the products side by side, and their lowest form can lie well under it. Against 10 measured activation energies of H₂'s reaction with dangling bonds and of the H's loss, with zero-point terms, HSE06 was 0.35 eV off on average (16% of their size). That missed our marks, but beat predicting no change between like cases. The others' mean misses were: HISS 0.36 eV (17%), r²SCAN 0.39 eV (18%). At the Si and Ge of a channel, its barriers counted from H₂ in the gas were on average 0.33 eV too low (21%), and its energies to free an H atom 0.48 eV too high (18%). Some of the measured barriers count from H₂ dissolved in the oxide, which could move that first error by 0.1 eV (6%) either way. Those are all in Si, SiGe, SiC or SiO₂, and no other material's, passivant's or step's energy was checked."}], "members": [{"member": "HF", "HSE06": 0.98, "HISS": 1.01, "r²SCAN": 0.98, "r²SCAN+rVV10": 1.0, "RPBE": 0.98}, {"member": "H₂", "note": "In r²SCAN another route's end, with the products placed otherwise, lies 1.72 eV under this one's, so the barrier from there is that much higher.", "HSE06": 1.66, "HISS": 1.77, "r²SCAN": 1.72, "r²SCAN+rVV10": 1.73, "RPBE": 1.65}], "agreement": {"margin": 0.05, "all methods": {"on_each_member's_sign": {"agree": 2, "disagree": 0}, "on_each_pair's_order": {"agree": 1, "disagree": 0}}, "HISS against HSE06": {"on_each_member's_sign": {"agree": 2, "disagree": 0}, "on_each_pair's_order": {"agree": 1, "disagree": 0}, "mean_difference": 0.07, "mean_absolute_difference_as_percent_of_the_mean_size": 5.3, "mean_absolute_difference_in_changes_between_members_as_percent_of_their_mean_size": 11.8}, "r²SCAN against HSE06": {"on_each_member's_sign": {"agree": 2, "disagree": 0}, "on_each_pair's_order": {"agree": 1, "disagree": 0}, "mean_difference": 0.03, "mean_absolute_difference_as_percent_of_the_mean_size": 2.3, "mean_absolute_difference_in_changes_between_members_as_percent_of_their_mean_size": 8.8}, "r²SCAN+rVV10 against HSE06": {"on_each_member's_sign": {"agree": 2, "disagree": 0}, "on_each_pair's_order": {"agree": 1, "disagree": 0}, "mean_difference": 0.045, "mean_absolute_difference_as_percent_of_the_mean_size": 3.4, "mean_absolute_difference_in_changes_between_members_as_percent_of_their_mean_size": 7.4}, "RPBE against HSE06": {"on_each_member's_sign": {"agree": 2, "disagree": 0}, "on_each_pair's_order": {"agree": 1, "disagree": 0}, "mean_difference": -0.005, "mean_absolute_difference_as_percent_of_the_mean_size": 0.4, "mean_absolute_difference_in_changes_between_members_as_percent_of_their_mean_size": 1.5}}}, {"quantity": "the top's height over the separated reactants, with the site neutral, any molecule in the gas and any carrier at the band edge of Al₀.₂₅Ga₀.₇₅N, in eV", "methods_and_checks": [{"for": ["HF"], "about": "Plane-wave PAW DFT, with waves that fade out about a cutoff of 510 eV and end at 561, the one k-point (¼, ¼, ¼) and 0.01 eV of Gaussian smearing. A learned potential proposed each route, and r²SCAN and HSE06 each relaxed its ends and its elastic band, unless a member's note says otherwise. The other hybrids are single points on HSE06's path, and the other functionals on r²SCAN's. Each member has its own lowest route, so the partner atoms can differ, as well as what the series changes. A route has a start and an end. Each is this route's own local minimum, with the reactants or the products side by side, and their lowest form can lie well under it. A site alone was relaxed once from the clean stack's structure, with no search for lower forms. Against 10 measured activation energies of H₂'s reaction with dangling bonds and of the H's loss, with zero-point terms, HSE06 was 0.35 eV off on average (16% of their size). That missed our marks, but beat predicting no change between like cases. The others' mean misses were: HISS 0.36 eV (17%), r²SCAN 0.39 eV (18%). At the Si and Ge of a channel, its barriers counted from H₂ in the gas were on average 0.33 eV too low (21%), and its energies to free an H atom 0.48 eV too high (18%). Some of the measured barriers count from H₂ dissolved in the oxide, which could move that first error by 0.1 eV (6%) either way. Those are all in Si, SiGe, SiC or SiO₂, and no other material's, passivant's or step's energy was checked."}, {"for": ["H₂"], "about": "Plane-wave PAW DFT, with waves that fade out about a cutoff of 510 eV and end at 561, the one k-point (¼, ¼, ¼) and 0.01 eV of Gaussian smearing. A learned potential proposed each route, and r²SCAN and HSE06 each relaxed its ends and its elastic band, unless a member's note says otherwise. The other hybrids are single points on HSE06's path, and the other functionals on r²SCAN's. Each member has its own lowest route, so the partner atoms can differ, as well as what the series changes. A route has a start and an end. Each is this route's own local minimum, with the reactants or the products side by side, and their lowest form can lie well under it. Against 10 measured activation energies of H₂'s reaction with dangling bonds and of the H's loss, with zero-point terms, HSE06 was 0.35 eV off on average (16% of their size). That missed our marks, but beat predicting no change between like cases. The others' mean misses were: HISS 0.36 eV (17%), r²SCAN 0.39 eV (18%). At the Si and Ge of a channel, its barriers counted from H₂ in the gas were on average 0.33 eV too low (21%), and its energies to free an H atom 0.48 eV too high (18%). Some of the measured barriers count from H₂ dissolved in the oxide, which could move that first error by 0.1 eV (6%) either way. Those are all in Si, SiGe, SiC or SiO₂, and no other material's, passivant's or step's energy was checked."}], "members": [{"member": "HF", "HSE06": 1.97, "HISS": 2.03, "r²SCAN": 1.71, "r²SCAN+rVV10": 1.52, "RPBE": 2.28}, {"member": "H₂", "note": "In r²SCAN another route's end, with the products placed otherwise, lies 1.72 eV under this one's, so the barrier from there is that much higher.", "HSE06": 2.81, "HISS": 2.97, "r²SCAN": 2.74, "r²SCAN+rVV10": 2.62, "RPBE": 2.98}], "agreement": {"margin": 0.05, "all methods": {"on_each_member's_sign": {"agree": 2, "disagree": 0}, "on_each_pair's_order": {"agree": 1, "disagree": 0}}, "HISS against HSE06": {"on_each_member's_sign": {"agree": 2, "disagree": 0}, "on_each_pair's_order": {"agree": 1, "disagree": 0}, "mean_difference": 0.11, "mean_absolute_difference_as_percent_of_the_mean_size": 4.6, "mean_absolute_difference_in_changes_between_members_as_percent_of_their_mean_size": 11.9}, "r²SCAN against HSE06": {"on_each_member's_sign": {"agree": 2, "disagree": 0}, "on_each_pair's_order": {"agree": 1, "disagree": 0}, "mean_difference": -0.165, "mean_absolute_difference_as_percent_of_the_mean_size": 6.9, "mean_absolute_difference_in_changes_between_members_as_percent_of_their_mean_size": 22.6}, "r²SCAN+rVV10 against HSE06": {"on_each_member's_sign": {"agree": 2, "disagree": 0}, "on_each_pair's_order": {"agree": 1, "disagree": 0}, "mean_difference": -0.32, "mean_absolute_difference_as_percent_of_the_mean_size": 13.4, "mean_absolute_difference_in_changes_between_members_as_percent_of_their_mean_size": 31.0}, "RPBE against HSE06": {"on_each_member's_sign": {"agree": 2, "disagree": 0}, "on_each_pair's_order": {"agree": 1, "disagree": 0}, "mean_difference": 0.24, "mean_absolute_difference_as_percent_of_the_mean_size": 10.0, "mean_absolute_difference_in_changes_between_members_as_percent_of_their_mean_size": 16.7}}}]}